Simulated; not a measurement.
{"formula": "Hf5Fe4Ru", "space_group": "P4/mmm", "property": "relaxed structure and formation energy", "method": {"name": "r²SCAN", "program": "our DFT code", "known_error": "On magnetic metals in our tests, it missed measured formation enthalpies by 0.08 eV per atom and volumes by 2% on average. Its competing phases and elements may have used any of our builds. Put on one zero, their energies agreed within 0.13 meV per atom in nine of ten, but about one magnetic run in fifty ended in another state."}, "notes": ["A learned potential took the relaxation's first steps, and DFT finished it. No distortion of lower symmetry was looked for, except any that an order of spins or orbitals brings, so the crystal may be unstable against one.", "The values with spin–orbit coupling rest on a further run, with no atom moved and the spins started along c. All the others leave it out. In our tests on six compounds, our DFT code and VASP differed by 0.01 eV per atom on average in the coupling's effect on the formation energy.", "The hull is built from a list of measured and predicted phases of these elements, in the same method. Most of those were relaxed by a learned potential and then loosely by DFT, which in a few left the potential's cell as it was.", "In our tests the cohesive energies of 22 transition metals missed by 0.4 eV per atom on average, and a compound carries its elements' errors in proportion.", "The states at the Fermi level are averaged over about 0.1 eV.", "A label such as Hf1 counts that element's sites, in the structure's order.", "The formation energy is relative to hcp Hf, ferromagnetic bcc Fe and hcp Ru.", "Our list of phases has no other structure of this formula, so none was compared.", "r²SCAN puts the magnetic metals Cr, Fe and Co too low in energy beside many of their compounds, so one that has been made can seem unstable, most of all where that element is among its competing phases. In our tests, the formation energies of CoSb, Co₂P, Zr₂Co, HfCo₂, FeGe, FeSi and Cr₃Si lay about 0.1 to 0.2 eV per atom above measured ones, but those of Pt's alloys with Cr or Fe (CrPt₃, FePt, FePt₃ and Fe₃Pt) lay about as far below.", "r²SCAN can give a metal moments that are too large, or that the real one lacks, and can choose the wrong order."], "values": {"formation_energy_eV_per_atom": -0.275, "energy_above_hull_meV_per_atom": 52, "cohesive_energy_eV_per_atom": 5.95, "band_gap_eV": 0.0, "states_at_fermi_level_per_eV_per_atom": 0.26, "unenhanced_sommerfeld_coefficient_mJ_per_K2_per_mol_of_atoms": 0.62, "density_g_per_cm3": 12.84, "volume_Å3_per_atom": 15.74, "magnetic_order": "antiferromagnetic", "kind_of_order_is_decided_in_this_method": true, "net_moment_μB_per_formula_unit": 0.0, "formation_energy_with_spin_orbit_eV_per_atom": -0.287, "band_gap_with_spin_orbit_eV": 0.0, "states_at_fermi_level_with_spin_orbit_per_eV_per_atom": 0.28, "dimensions_of_bonding": 3, "is_polar": false, "nearest_neighbours_Å": {"Hf–Fe": 2.72, "Hf–Ru": 2.78}, "neighbours": {"Hf1": "8 Fe at 2.73 Å and 6 Hf (2 at 3.10 and 4 at 3.17 Å)", "Hf2": "8 Fe (4 at 2.72 and 4 at 2.73 Å) and 6 Hf (2 at 3.10 and 4 at 3.17 Å)", "Hf3": "4 Fe at 2.72 Å, 4 Ru at 2.78 Å and 6 Hf (1 at 3.10, 4 at 3.17 and 1 at 3.28 Å)", "Fe1": "8 Hf (4 at 2.72 and 4 at 2.73 Å) and 6 Fe (2 at 3.11 and 4 at 3.17 Å)", "Fe2": "8 Hf (4 at 2.72 and 4 at 2.73 Å), 5 Fe (1 at 3.11 and 4 at 3.17 Å) and 1 Ru at 3.17 Å", "Ru": "8 Hf at 2.78 Å, 4 Ru at 3.17 Å and 2 Fe at 3.17 Å"}, "lowest_mixture_of_other_formulas": [{"formula": "HfFe2", "space_group": "Fd-3m", "share_of_atoms": 0.6, "formation_energy_eV_per_atom": -0.256, "structure_is_from": "the Materials Project"}, {"formula": "HfRu", "space_group": "Pm-3m", "share_of_atoms": 0.2, "formation_energy_eV_per_atom": -0.864, "structure_is_from": "the Materials Project"}, {"formula": "Hf", "share_of_atoms": 0.2}], "energy_above_that_mixture_meV_per_atom": 52}, "structure": {"cell": {"a": 3.169, "c": 15.673}, "sites": [["Hf", "1a", 0, 0, 0], ["Hf", "2g", 0, 0, 0.1977], ["Hf", "2g", 0, 0, 0.3954], ["Fe", "2h", 0.5, 0.5, 0.0992], ["Fe", "2h", 0.5, 0.5, 0.2975], ["Ru", "1d", 0.5, 0.5, 0.5]], "relaxed_in": "r²SCAN", "before_relaxation": {"source": "a calculated one from the Alexandria database", "space_group": "P4/mmm", "cell": {"a": 3.163, "c": 15.763}, "sites": [["Hf", "1a", 0, 0, 0], ["Hf", "2g", 0, 0, 0.1977], ["Hf", "2g", 0, 0, 0.3951], ["Fe", "2h", 0.5, 0.5, 0.0989], ["Fe", "2h", 0.5, 0.5, 0.297], ["Ru", "1d", 0.5, 0.5, 0.5]]}}, "notes_on_the_results": {"notes": ["Its electrons could fill whole bands, but these overlap the next by at least 0.80 eV."]}, "run_times": {"relaxation_and_ground_state": ["The learned potential PET-OMat, first guess at the structure, which DFT may not use (10 atoms): 11 s on 4 vCPUs (AMD EPYC).", "Our DFT code, r²SCAN single point, 2 runs (10 atoms, spin-polarised): 74 s (288 k-points, light settings) and 6.3 min (50 k-points) on 4 vCPUs (AMD EPYC).", "Our DFT code, r²SCAN relaxation, 7 runs (spin-polarised): from 22 s (10 atoms, 256 k-points, 6 steps) to 60 s (20 atoms, 120 k-points, 6 steps) on 16 vCPUs (AMD EPYC), summing to 4.4 min.", "Our DFT code, r²SCAN single point, 12 runs (10 atoms, light settings): from 12 s (324 k-points) to 2.8 min (324 k-points, spin-polarised) on 4 vCPUs (AMD EPYC), summing to 11 min.", "Our DFT code, r²SCAN single point, 26 runs (spin-polarised): from 20 s (10 atoms, 576 k-points) to 98 s (20 atoms, 288 k-points) on 16 vCPUs (AMD EPYC), summing to 18 min.", "Our DFT code, r²SCAN single point with band energies, 4 runs (10 atoms, 576 k-points, spin-polarised): from 36 s (bands at 30 k-points) to 94 s (bands at 474 k-points) on 16 vCPUs (AMD EPYC), summing to 3.8 min.", "Our DFT code, r²SCAN single point with density of states (10 atoms, 162 k-points, 1,296-point k-mesh for the density of states, spin-polarised): 29 s on 16 vCPUs (AMD EPYC).", "Our DFT code, r²SCAN+SOC single point with density of states (10 atoms, 162 k-points, 1,296-point k-mesh for the density of states): 60 s on 16 vCPUs (AMD EPYC).", "Together these used 8.7 vCPU-hours."]}}